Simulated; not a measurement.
{"formula": "MgIr3Si7", "space_group": "R-3c", "property": "vacancy", "of": {"defect": "Ir vacancy", "charge": 0}, "method": {"name": "r²SCAN supercell, relaxed in a fixed cell", "program": "dft", "known_error": "In 25 pure metals the vacancy's energy was 0.3 eV from the measured one on average and up to 1.1 eV off; no alloy or metallic compound was checked, and of magnetic compounds only two oxides, whose O vacancies were 0.3 and 0.9 eV too high."}, "notes": ["It is in a supercell of 88 atoms that repeats every 10.9 Å.", "In the compound the chemical potential of Ir is at most its element's, and wherever it is lower, the vacancy costs less by as much.", "The values leave out spin–orbit coupling."], "values": {"formation_energy_with_its_atom_put_in_its_element_eV": 3.97, "the_same_with_no_atom_moved_eV": 4.57, "element_as": "fcc Ir (space group Fm-3m)", "change_of_net_moment_muB": 0.0}, "structure": {"cell": {"a": 7.533, "c": 19.867}, "sites": [["Mg", "6b", 0, 0, 0], ["Ir", "18e", 0.3242, 0, 0.25], ["Si", "6a", 0, 0, 0.25], ["Si", "36f", 0.0121, 0.2009, 0.1373]], "relaxed_in": "r²SCAN", "starting_structure": "a measured one from the Crystallography Open Database"}, "ground_state": {"method": "r²SCAN", "program": "dft", "energy_above_hull_meV_per_atom": 1, "magnetic_order": "none"}, "notes_on_the_results": {"notes": ["Relaxing moves the nearest atoms: 7 Si by between 0.13 Å inwards and 0.09 Å outwards.", "A learned potential (PET-OMat) gave DFT its first guess, and found no other low minimum by pushing the atoms around this vacancy."]}, "run_times": {"this_property": ["The learned potential PET-OMat, relaxations of a supercell with a vacancy (87 atoms, 1 defect position): 72 s on 16 vCPUs (AMD EPYC).", "r²SCAN relaxation in a fixed cell, 2 runs (3×3×3 k-mesh, 5 steps): 75 s (88 atoms) and 92 s (87 atoms) on 16 vCPUs (AMD EPYC).", "r²SCAN single point, 5 runs: from 14 s (22 atoms, 448 k-points) to 2.5 min (87 atoms, 112 k-points) on 16 vCPUs (AMD EPYC), summing to 7.5 min.", "r²SCAN single point (22 atoms, 108 k-points): 9 s on 4 vCPUs (AMD EPYC).", "Together these used 3.1 vCPU-hours.", "Its runs, timed or not, include those on the perfect crystal, but not any shared ones behind its element's energy."]}}